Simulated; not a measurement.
{"formula": "Sc2ZrNbO", "space_group": "P4/mmm", "property": "orbital make-up of the electronic states", "method": {"name": "r²SCAN, with Löwdin's projections of the states", "program": "our DFT code", "known_error": "In our tests on 61 crystals, our DFT code and VASP agreed within 0.05 eV on a centre and 1 point on a share nine times in ten, but another choice of orbitals often changes a share by 10 to 60% of itself, and typically moves a centre by 0.1 eV, or by 0.3 for an early metal's d and 0.7 for a metal's p."}, "notes": ["Our DFT code projects the states on free atoms' orbitals, made orthogonal by Löwdin's method, and our own script averages over energy, so counts and shares are approximate.", "A shell's centre is the mean energy of the middle 80% of its filled states, over all its element's atoms, and its marks are the means around their 10% and 90% points. Its count includes its share of the bonds, so a formally empty shell has one too.", "What a shell has below the lowest energy that is counted, as in the 2s bands of N, O and F, is left out, so its count can be short.", "Energies are from the Fermi level, and states are counted down to −12 eV. A shell may have gaps between its marks, so its centre is a mean and needn't be a level. Weight in a distant band can pull a mark far out, and the centre too.", "Densities of states are of both spins, and are converged to about 5%, except beside narrow peaks and in dips. Those at the Fermi level are averaged over about 0.1 eV, so beside a steep edge they take in its tail.", "The rest of the states lies in shells that aren't named, such as most elements' outer s, or in no orbital, as between the atoms. Most metals' empty p shells aren't projected on, so their neighbours' counts and shares take in part of that weight.", "The d shell of Sc is wide enough to take in part of the neighbours' states, so its weight in the filled states and at the Fermi level can be too high."], "values": {"filled_shells": {"Sc 3d": {"electrons_per_atom": 1.7, "centre_eV": -1.63, "lower_mark_eV": -6.0, "upper_mark_eV": -0.3}, "Zr 4d": {"electrons_per_atom": 3.0, "centre_eV": -1.45, "lower_mark_eV": -4.9, "upper_mark_eV": -0.4}, "Nb 4d": {"electrons_per_atom": 4.4, "centre_eV": -1.03, "lower_mark_eV": -2.0, "upper_mark_eV": -0.2}, "O 2p": {"electrons_per_atom": 4.9, "centre_eV": -6.52, "lower_mark_eV": -7.2, "upper_mark_eV": -5.5}}, "states_at_the_fermi_level_per_eV_per_atom": 0.63, "mean_states_per_eV_per_atom_in_ranges_from_the_fermi_level": {"−1.5 to 0 eV": 1.05, "−0.3 to 0 eV": 1.07, "0 to 0.3 eV": 0.59, "0 to 1.5 eV": 0.69}, "shares_at_the_fermi_level_percent": {"Nb 4d": 39, "Sc 3d": 24, "Zr 4d": 16, "the rest": 21}, "states_at_the_fermi_level_per_eV_per_atom_of_its_element": {"Sc 3d": 0.37, "Zr 4d": 0.52, "Nb 4d": 1.21, "O 2p": 0.009}}, "structure": {"cell": {"a": 4.345, "c": 4.623}, "sites": [["Sc", "2e", 0, 0.5, 0.5], ["Zr", "1a", 0, 0, 0], ["Nb", "1c", 0.5, 0.5, 0], ["O", "1b", 0, 0, 0.5]], "relaxed_in": "r²SCAN", "starting_structure": "a calculated one from the Alexandria database"}, "ground_state": {"method": "r²SCAN", "program": "our DFT code", "energy_above_hull_meV_per_atom": 92, "magnetic_order": "none"}, "notes_on_the_results": {"notes": ["Within 1.5 eV of the Fermi level the density of states, per eV and atom and averaged over about 0.1 eV, is highest (1.33) at the upper end of that range. Within 1.5 eV of the Fermi level it is lowest (0.51) at +0.90 eV."]}, "run_times": {"this_property": ["Our DFT code, r²SCAN single point with density of states (5 atoms, 8×8×8 k-mesh, 3,150-point k-mesh for the density of states): 19 s on 4 vCPUs (AMD EPYC)."]}}